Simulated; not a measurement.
{"formula": "Sr2ZnSbP", "space_group": "Cmc2_1", "property": "dielectric response", "method": {"name": "r²SCAN perturbation theory for the field, and r²SCAN+rVV10 finite displacements for the vibrations, at 0 K", "program": "dft", "known_error": "In our tests against measurements, in r²SCAN, electronic permittivities of main-group and closed-shell compounds were typically 4% too high (65 crystals), and static ones under 20 were 4% off (85, mostly measured at room temperature)."}, "notes": ["In our tests on crystals that have gaps under 1.5 eV and no Pb or Bi, the electronic permittivity was up to 40% off.", "The indices and the reflectance, at normal incidence, hold well below the gap and above the vibrations, and the polarisability is by Clausius and Mossotti's relation. A single permittivity is a mean over directions, and the single index and the reflectance follow from the mean electronic permittivity. The principal indices are listed lowest first, and the birefringence is their spread.", "Tensors have x along a and y in the plane of a and b, and a Born tensor is that of the atom at its site's listed position, with a row for each direction of the field. An element's sites are numbered in the structure's order.", "The listed frequencies are harmonic, at Γ and transverse, with each degenerate set given once. Stability away from Γ wasn't calculated.", "The static permittivity is for a cell that keeps its shape, so it leaves out any part from a piezoelectric strain.", "The values leave out spin–orbit coupling."], "caution": "Some of these results are doubtful; see the notes after them.", "structure": {"cell": {"a": 4.351, "b": 18.385, "c": 7.192}, "sites": [["Sr", "4a", 0, 0.0115, 0], ["Sr", "4a", 0, 0.1925, 0.2413], ["Zn", "4a", 0, 0.3741, 0.0696], ["Sb", "4a", 0, 0.1657, 0.7455], ["P", "4a", 0, 0.4282, 0.7765]], "relaxed_in": "r²SCAN+rVV10", "starting_structure": "a calculated one, made by putting other elements into a structure from the Materials Project or the Crystallography Open Database and relaxing it with the learned potential PET-OMat"}, "values": {"static_permittivity": 15.7, "electronic_permittivity": 8.68, "ionic_permittivity": 7.01, "refractive_index": 2.95, "principal_refractive_indices": [2.814, 2.876, 3.14], "birefringence": 0.326, "reflectance_below_the_gap": 0.243, "electronic_polarisability_Å3_per_formula_unit": 24.7, "static_permittivity_tensor": [[16.1, 0, 0], [0, 14.7, 0], [0, 0, 16.3]], "electronic_permittivity_tensor": [[9.86, 0, 0], [0, 7.92, 0], [0, 0, 8.27]], "born_charges_e": [{"site": "Sr1", "mean": 2.32, "tensor": [[2.29, 0, 0], [0, 2.51, 0.31], [0, 0.07, 2.17]]}, {"site": "Sr2", "mean": 2.38, "tensor": [[2.2, 0, 0], [0, 2.61, -0.24], [0, -0.71, 2.33]]}, {"site": "Zn", "mean": 1.39, "tensor": [[2.2, 0, 0], [0, 0.51, -0.69], [0, -0.5, 1.47]]}, {"site": "Sb", "mean": -2.77, "tensor": [[-3.21, 0, 0], [0, -2.59, -0.24], [0, -0.09, -2.52]]}, {"site": "P", "mean": -3.32, "tensor": [[-3.48, 0, 0], [0, -3.04, 0.59], [0, 0.3, -3.45]]}], "infrared_active_frequencies_cm-1": [55, 56, 82, 84, 91, 93, 98, 101, 107, 114, 118, 130, 142, 159, 171, 183, 192, 201, 205, 209, 306, 314], "permittivity_that_each_adds": [0.33, 0.18, 0.09, 0.08, 0.48, 0.0, 0.59, 0.22, 0.28, 0.48, 0.73, 0.0, 0.0, 0.19, 0.0, 0.17, 0.63, 0.29, 0.59, 1.14, 0.41, 0.11], "other_optical_frequencies_cm-1": [64, 82, 93, 194, 211], "highest_polar_longitudinal_frequency_cm-1": 332}, "ground_state": {"method": "r²SCAN+rVV10", "program": "dft", "energy_above_hull_meV_per_atom": 0, "magnetic_order": "none"}, "notes_on_the_results": {"notes": ["The least direct gap is only 1.08 eV in r²SCAN+rVV10, whose gaps are usually too narrow, so the electronic permittivity and the figures that grow with it may be too large. In our tests r²SCAN's ε∞ was 7% above measurement in GaAs, but 29% in Cu₂O, whose band edge has d states.", "Of the 7.01 that the ions add to the mean permittivity, 1.14 comes from the vibration at 209 cm⁻¹ (kinetic energy 86% P and 13% Sr), 0.73 from that at 118 cm⁻¹ (49% Sr, 28% Sb and 21% Zn) and 0.63 from that at 192 cm⁻¹ (67% Zn and 32% Sb). The lowest vibration that adds 0.1 or more is at 55 cm⁻¹ (62% Sr and 30% Zn), and adds 0.33. The polar vibrations' mean frequency, weighted by what each adds and taken over inverse squares, is 115 cm⁻¹.", "The lowest optical vibration's kinetic energy is 62% Sr and 30% Zn, and the highest one's 80% P and 20% Zn.", "The remaining notes are on the crystal's structure and ground state.", "In r²SCAN+rVV10, a gap as narrow as this crystal's is often half the real one, or less."]}, "run_times": {"this_property": ["r²SCAN+rVV10 finite-difference Γ-point phonons with their ground state (10 atoms, 120 k-points): 3.6 min on 16 vCPUs (Intel Xeon).", "r²SCAN DFPT permittivity and Born charges with their ground state (10 atoms, 120 k-points, 720-point k-mesh for the density and further k-points of its own for the field's response): 3.6 min on 16 vCPUs (AMD EPYC).", "Together these used 1.9 vCPU-hours."]}}